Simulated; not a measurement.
{"formula": "C12H14Cl2N2OSZn", "space_group": "P-1", "property": "spin–orbit splittings at the band edges", "method": {"name": "r²SCAN with spin–orbit coupling", "program": "dft", "known_error": "In our tests on 11 semiconductors with no atom heavier than tellurium, r²SCAN's split-off energies were typically 5% under the measured ones (in Carrier and Wei, arXiv:cond-mat/0403409), while its gaps are usually too narrow, and its spin splittings have had only one test against measurement (Sakano et al., arXiv:1205.3005)."}, "notes": ["The bands, and so the gap, were made self-consistent with spin–orbit coupling, with no atom moved.", "The crystal has an inversion, which with time reversal keeps every level twofold, so no band's spins are split.", "Coordinates of k are in the reciprocal axes of the conventional cell.", "The remaining notes are on the crystal's structure and ground state.", "In a crystal of molecules, the gap in r²SCAN+rVV10 was typically 35 to 45% narrower than by G₀W₀ in our tests."], "structure": {"cell": {"a": 7.724, "b": 9.402, "c": 9.803, "alpha": 84.29, "beta": 87.11, "gamma": 84.91}, "sites": [["N", "2i", 0.1111, 0.1927, 0.451], ["N", "2i", 0.3248, 0.0061, 0.3311], ["H", "2i", 0.0195, 0.8382, 0.1646], ["H", "2i", 0.0306, 0.6122, 0.5687], ["H", "2i", 0.1225, 0.6194, 0.3194], ["H", "2i", 0.1664, 0.9688, 0.738], ["H", "2i", 0.1491, 0.4318, 0.825], ["H", "2i", 0.2517, 0.8454, 0.9986], ["H", "2i", 0.2985, 0.4301, 0.9572], ["H", "2i", 0.317, 0.8128, 0.639], ["H", "2i", 0.3482, 0.6756, 0.0714], ["H", "2i", 0.3435, 0.5266, 0.7925], ["H", "2i", 0.405, 0.7388, 0.8981], ["H", "2i", 0.4079, 0.2799, 0.7382], ["H", "2i", 0.4599, 0.952, 0.1549], ["H", "2i", 0.4818, 0.351, 0.488], ["Zn", "2i", 0.1945, 0.1988, 0.24], ["C", "2i", 0.0112, 0.2981, 0.5039], ["C", "2i", 0.016, 0.172, 0.7269], ["C", "2i", 0.0393, 0.707, 0.358], ["C", "2i", 0.122, 0.0629, 0.6724], ["C", "2i", 0.1685, 0.0772, 0.533], ["C", "2i", 0.2427, 0.4932, 0.868], ["C", "2i", 0.2852, 0.9704, 0.4647], ["C", "2i", 0.3014, 0.7369, 0.978], ["C", "2i", 0.3527, 0.8416, 0.5323], ["C", "2i", 0.4321, 0.9172, 0.2619], ["C", "2i", 0.4633, 0.7487, 0.4598], ["C", "2i", 0.5043, 0.7872, 0.3225], ["O", "2i", 0.0683, 0.7361, 0.7906], ["S", "2i", 0.1237, 0.6493, 0.9244], ["Cl", "2i", 0.2405, 0.13, 0.0198], ["Cl", "2i", 0.3239, 0.41, 0.2366]], "relaxed_in": "r²SCAN+rVV10", "starting_structure": "a measured one from the Crystallography Open Database"}, "values": {"r²SCAN_gap_without_the_coupling_eV": 2.95, "r²SCAN_gap_with_the_coupling_eV": 2.95, "valence_top_at": "zone-boundary point k = (0, 0.5, 0.5)", "conduction_bottom_at": "near k = (0.46, 0.1, 0.48)", "valence_spin_splitting_meV": 0, "valence_spin_splitting_coefficient_α_eV_Å": 0, "conduction_spin_splitting_meV": 0, "conduction_spin_splitting_coefficient_α_eV_Å": 0}, "ground_state": {"method": "r²SCAN+rVV10", "program": "dft", "energy_above_hull_meV_per_atom": 222, "magnetic_order": "none"}, "notes_on_the_results": {"notes": ["Without the coupling, neither edge is a threefold level that lies clear of the other bands, so no split-off energy is given.", "The remaining notes are on the crystal's structure and ground state.", "Its volume ends 6% smaller than in the measured structure from which it began. The calculation leaves out thermal and zero-point expansion."]}, "run_times": {"this_property": ["r²SCAN single point, 2 runs (66 atoms): 12 s (18 k-points) and 42 s (60 k-points) on 16 vCPUs (Intel Xeon).", "r²SCAN single point with band energies, 3 runs (66 atoms, 18 k-points): from 19 s (bands at 15 k-points) to 50 s (bands at 96 k-points) on 16 vCPUs (Intel Xeon), summing to 1.7 min.", "r²SCAN+SOC single point with band energies (66 atoms, 18 k-points, with a search for the band edges over many further k-points): 48 s on 16 vCPUs (Intel Xeon).", "Together these used 54 vCPU-minutes."]}}